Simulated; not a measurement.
{"formula": "Zr4InAl", "space_group": "C2/m", "property": "plasma frequency and Fermi velocity", "method": {"name": "r²SCAN", "program": "The DFT code and BoltzTraP2 26.3.1", "known_error": "In our tests on 28 metals, its plasma frequencies missed the measured ones by 13% in the median and were mostly too high, most of all in the magnets Fe and FeSn, at 1.7 and 2.6 times the measured."}, "notes": ["BoltzTraP2 interpolated the bands from 3596 irreducible k-points. The sums over the Fermi surface are at 300 K, without spin–orbit coupling. The plasma frequency is Drude's, unscreened. All electrons are taken to have one mean free path λ, which isn't calculated. Correlations that make electrons heavier are left out."], "structure": {"cell": {"a": 10.572, "b": 3.278, "c": 8.106, "beta": 112.49}, "sites": [["Zr", "4i", 0.3368, 0, 0.1758], ["Zr", "4i", 0.3396, 0, 0.6628], ["In", "2a", 0, 0, 0], ["Al", "2c", 0, 0, 0.5]], "relaxed_in": "r²SCAN", "starting_structure": "a calculated one from the Alexandria database"}, "values": {"plasma_frequency_eV": 3.52, "rms_fermi_velocity_1e5_m_per_s": 4.37, "resistivity_times_mean_free_path_1e-16_ohm_m2": 18.7, "lowest_plasma_frequency_eV": 2.51, "highest_plasma_frequency_eV": 4.49, "resistivity_times_mean_free_path_along_best_axis_1e-16_ohm_m2": 12.2, "resistivity_times_mean_free_path_along_worst_axis_1e-16_ohm_m2": 33.7}, "ground_state": {"method": "r²SCAN", "program": "dft", "energy_above_hull_meV_per_atom": 76, "magnetic_order": "none"}, "notes_on_the_results": {"notes": ["The plasma frequency is 4.49 eV along b, 3.26 along c and 2.51 normal to the bc plane, with a root mean square of 3.52. On their own k-mesh, these sums have 0.54 states per eV and atom at the Fermi level.", "The resistivity times λ is 12.2 × 10⁻¹⁶ Ω m² along b, 20.4 at 2° from c and 33.7 at 2° from the normal to the bc plane, with a harmonic mean of 18.7."]}, "run_times": {"this_property": ["r²SCAN single point with band energies (6 atoms, 400 k-points, bands at 157 k-points): 14 s on 4 vCPUs (AMD EPYC).", "r²SCAN single point with band energies, 7 runs (6 atoms, 400 k-points): from 6 s (bands at 320 k-points) to 19 s (bands at 1,798 k-points) on 16 vCPUs, summing to 84 s.", "BoltzTraP2, band interpolation and Boltzmann transport, 3 runs (6 atoms, 6 bands): from 4 s (157 irreducible k-points) to 8 s (1,171 irreducible k-points) on 4 vCPUs (AMD EPYC), summing to 16 s.", "BoltzTraP2, band interpolation and Boltzmann transport (6 atoms, 6 bands, 3,596 irreducible k-points): 34 s on 32 vCPUs (AMD EPYC).", "Together these used 43 vCPU-minutes."]}}